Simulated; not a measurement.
{"material": "amorphous Ge₁₇S₅₀Te₃₃", "nominal_atomic_percent": {"Ge": 17.0, "S": 50.0, "Te": 33.0}, "how_its_cells_were_made": "A learned potential (a NEP) cooled 6 melts of about 100 atoms (starting temperature 1200 K) at 0.7 K/ps, under 0.3 GPa, and another, PET-MAD, annealed them. VASP, in r²SCAN+rVV10 without spin, then relaxed each glass's atoms and volume at 0 K. The melts were cooled under a load, which was chosen to bring six trial glasses near their measured densities. So fast a quench leaves more disorder than a real glass has, and the composition may really crystallise or unmix.", "cell": "Number 1 of 6. One cell's values scatter about the glass's.", "atoms_in_the_cell": {"Ge": 17, "S": 50, "Te": 33}, "structure": {"method": "A learned potential's quench, last relaxed in r²SCAN+rVV10 by our DFT code.", "cubic_cell_side_angstrom": 14.53, "positions_angstrom": {"Ge": [[1.07, 1.05, 4.33], [3.37, 9.4, 13.27], [13.49, 8.97, 9.02], [8.09, 12.89, 9.12], [1.74, 4.73, 4.12], [13.87, 0.01, 11.59], [4.06, 12.26, 13.68], [12.17, 5.87, 8.91], [9.6, 13.16, 3.02], [10.61, 13.45, 11.42], [13.52, 11.79, 11.0], [7.52, 12.08, 12.62], [4.27, 2.26, 3.75], [14.28, 6.9, 6.39], [3.04, 14.28, 1.84], [14.35, 10.32, 6.07], [12.44, 11.4, 3.09]], "S": [[2.87, 3.96, 9.5], [1.03, 6.8, 11.89], [6.57, 14.51, 9.13], [9.53, 14.08, 5.03], [5.59, 3.34, 7.72], [9.14, 13.54, 13.07], [1.23, 5.25, 6.23], [7.58, 11.26, 10.55], [10.71, 4.39, 9.57], [4.13, 10.52, 0.58], [3.13, 1.01, 5.18], [4.19, 4.76, 8.18], [0.73, 1.7, 11.72], [9.24, 10.92, 2.95], [9.95, 14.08, 9.38], [9.13, 7.62, 4.59], [13.77, 13.52, 9.6], [10.77, 10.41, 4.23], [5.01, 9.25, 8.81], [5.88, 13.45, 13.29], [14.38, 12.73, 12.81], [4.4, 12.94, 2.82], [11.87, 7.79, 10.01], [6.39, 1.72, 4.29], [5.58, 4.23, 14.18], [12.6, 10.3, 7.48], [11.81, 0.64, 12.19], [6.21, 7.98, 7.73], [0.6, 7.67, 8.3], [11.69, 13.33, 2.23], [0.18, 10.01, 10.55], [3.37, 11.16, 11.87], [12.13, 6.36, 6.7], [2.57, 13.81, 14.23], [4.79, 11.34, 5.9], [8.07, 11.64, 7.26], [0.91, 14.22, 2.56], [14.33, 8.44, 4.79], [3.76, 1.87, 1.64], [4.69, 7.84, 12.38], [13.96, 11.99, 4.61], [3.97, 4.41, 4.27], [14.01, 4.69, 9.37], [11.36, 11.33, 11.3], [1.72, 10.84, 6.93], [13.22, 10.04, 1.53], [0.53, 3.0, 3.4], [0.41, 2.0, 7.63], [7.45, 10.2, 13.82], [7.89, 13.84, 1.75]], "Te": [[4.12, 3.99, 11.73], [3.58, 7.91, 10.22], [3.25, 5.75, 0.63], [11.18, 6.81, 3.36], [7.54, 1.66, 2.17], [11.43, 4.15, 4.12], [0.99, 8.6, 13.89], [1.27, 6.58, 2.37], [12.04, 4.45, 12.86], [7.78, 5.73, 5.11], [1.62, 4.72, 12.85], [12.69, 2.75, 8.73], [4.57, 8.07, 4.19], [9.08, 8.74, 12.69], [7.61, 2.47, 11.24], [7.82, 4.31, 13.28], [7.73, 3.86, 8.83], [8.5, 8.14, 8.52], [14.13, 0.16, 6.27], [4.57, 13.16, 9.2], [2.75, 11.88, 4.69], [13.26, 3.07, 0.36], [1.09, 10.62, 1.43], [12.21, 7.0, 13.9], [6.33, 10.28, 4.38], [5.59, 7.27, 1.85], [7.3, 13.23, 5.61], [2.8, 0.39, 11.1], [10.98, 2.71, 1.87], [8.09, 6.8, 10.92], [9.88, 7.27, 0.8], [7.23, 5.02, 2.56], [2.77, 0.73, 8.4]]}}, "density": {"method": "The volume that VASP's r²SCAN+rVV10 gave after the learned potential's quench.", "known_error": "It was about 4% under the measured density in 32 chalcogenide glasses and films.", "g_per_cm3": 3.82}, "thermal_conductivity": {"method": "Calculated by the harmonic theory of Allen and Feldman, in r²SCAN+rVV10 without spin, by our plane-wave PAW DFT code. That relaxed the cell's atoms again at its volume, to 0.003 eV/Å, and found its force constants by perturbation theory, at 300 eV and Γ. They were interpolated to 4×4×4 wavevectors. The long-ranged forces of the Born charges are left out in this cell, where the filled and empty levels at that k-point, which may be a defect's, lie within 0.5 eV, and the levels there are smeared by 0.05 eV. A mode's diffusivity sums its couplings to the others by the heat flux, and we gave that sum's delta function a Gaussian's standard deviation of 0.46 meV, which is four spacings of the lower half of the modes. The modes have Bose–Einstein statistics, and the structure is frozen at every temperature. Anharmonicity, the long free paths of sound waves, any electrons' heat and a film's interfaces are left out.", "known_error": "It usually reads low, and it failed its check on changes. For about 35 chalcogenide glasses and films at room temperature, it gave a median of about 0.75 of the measured value, and 0.6 to 1.15 for eight in ten. Most bulk selenides read about 0.7, as did Ge₂Sb₂Te₅, the best-measured film, while one laboratory's films and two Te-rich glasses mostly read high. It followed the changes among bulk Ge–Ga–Se glasses, but among like tellurides it did worse than assuming none. Other temperatures are unchecked, and many such glasses soften or crystallise below 600 K.", "at_300_k_w_per_m_k": 0.146, "along_x_y_and_z_at_300_k_w_per_m_k": [0.157, 0.141, 0.138], "by_temperature_w_per_m_k": {"100 K": 0.126, "150 K": 0.136, "200 K": 0.141, "250 K": 0.144, "300 K": 0.146, "400 K": 0.148, "500 K": 0.149, "600 K": 0.149}}, "run_times": ["r²SCAN+rVV10 relaxation, perturbation theory and Allen–Feldman sums in our DFT code (100 atoms): 748 s on 16 vCPUs (AMD EPYC)."]}